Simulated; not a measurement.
{"formula": "YCd2", "space_group": "P6/mmm", "property": "optical response and colour of a metal", "method": {"name": "r²SCAN", "program": "dft", "known_error": "In our tests on 21 metals, its reflectance near 633 nm missed the measured one by 4 percentage points in the median, but by 19 to 28 in copper, TiN and AuAl₂, and in an earlier test by 38 in VN."}, "notes": ["The spectrum is that of independent particles, without local fields or spin–orbit coupling. The free electrons' damping isn't calculated, but taken as 0.1 eV. The transitions between bands are smeared by 0.1 eV, and their lifetimes, which would smooth peaks and dips, are left out.", "A reflectance is a flat surface's at normal incidence, and the colour is that of its mirror reflection in daylight. They and ε are means over polarisations. The film is free-standing and has that mean ε, and the sunlight is AM1.5G. The sphere is far smaller than the wavelength, and a value for a range is a mean over photon energy. The dip is the lowest clear local minimum from 390 to 750 nm, and its place is only rough.", "These are the figures of the magnetic order that is given, and can change much with that order. The plasma energy and colour can be far off if the moments are false.", "The lowest plasmon is taken as the first energy at which ε₁ rises through zero with an ε₂ under 2, or under 5 if that zero is sharp. The strongest peak of energy loss can lie far higher."], "caution": "The crystal's structure or ground state is in some doubt; see the notes after the results.", "values": {"unscreened_plasma_energy_of_free_electrons_eV": 5.13, "least_unscreened_plasma_energy_over_polarisations_eV": 4.46, "polarisation_of_plasmon_and_onset": "along c", "lowest_plasmon_eV": 7.02, "interband_onset_eV": null, "reflectance_percent": {"450 nm": 41, "550 nm": 44, "633 nm": 57, "650 nm": 58}, "permittivity_at_633_nm": {"ε1": -6.4, "ε2": 11}, "dip_in_reflectance": {"wavelength_nm": 510, "reflectance_percent": 40}, "interband_ε2": {"0.5 eV": 21, "0.75 eV": 17, "1 eV": 20, "1.25 eV": 22, "1.5 eV": 19, "2 eV": 10, "3 eV": 11, "5 eV": 8.9}, "plasmonic_quality_−ε1/ε2_at_633_nm": 0.58, "colour_CIELAB": {"L*": 73, "a*": 9, "b*": 6, "C*": 11}, "sunlight_absorbed_by_an_opaque_piece_percent": 43, "daylight_through_a_10_nm_film_percent": 45, "width_of_hyperbolic_range_eV": 0.0, "absorption_of_a_small_sphere_in_water_um2_per_um3": {"400 to 700 nm": 23, "700 to 1350 nm": 6.8}, "mean_interband_ε2_from_800_to_2500_nm": 20}, "structure": {"cell": {"a": 4.896, "c": 3.514}, "sites": [["Y", "1a", 0, 0, 0], ["Cd", "2d", "1/3", "2/3", 0.5]], "relaxed_in": "r²SCAN", "starting_structure": "a measured one from the Crystallography Open Database"}, "ground_state": {"method": "r²SCAN", "program": "dft", "energy_above_hull_meV_per_atom": 0, "magnetic_order": "ferromagnetic", "kind_of_order_is_decided_in_this_method": false}, "notes_on_the_results": {"notes": ["The free electrons' plasma energy is 5.13 eV (4.5 across c and 6.3 along c). The plasmon is given for light polarised along c, where the crystal conducts best. With the transitions between bands, the lowest plasmon lies at 7.02 eV, where that polarisation's ε₁ rises through zero and ε₂, with the free electrons' part, is 1.7. By axis, the lowest plasmons are: none under 8 eV (a zero at 0.99 eV is too damped) across c and 7.02 eV along c.", "Up to 8 eV, the mean ε₂ of the transitions between bands has local peaks of 24 at 1.2 eV, 12 at 3.4 eV and 2.5 at 7.4 eV. For light polarised along c, the ε₂ of the transitions between bands is already over 1 at 0.3 eV, the lowest energy that is looked at, so no onset is given. A clear window, in which it stays under 1 just above the plasmon, is looked for only where the plasmon lies under 5 eV.", "At 633 nm, by axis, ε is −3.4 + 9.4i across c and −13 + 15i along c. Depending on the polarisation, it reflects 50% across c and 69% along c, a contrast of 19 points.", "The absorption of a small sphere of it in water has no strong, clear peak between 0.5 and 5 eV, but rises to 57 μm² per μm³ by 5 eV. The sphere's plasmon needs ε₁ near −3.5 and a small ε₂.", "From 2.20 eV to 3.55 eV, ε₁ is negative for one polarisation and positive for another, and that is the widest of several such stretches. But to count as hyperbolic it has to be larger in size than ε₂ in both, and no such range is 0.05 eV wide. Within that stretch it comes nearest at 2.60 eV, where ε is 5.2 + 8.9i across c and −4.5 + 7.4i along c.", "The remaining notes are on the crystal's structure and ground state.", "The crystal's relaxation began in space group P-3m1 with 3 atoms in the primitive cell, and ended within 0.03 Å of the higher symmetry of space group P6/mmm.", "Learned potentials relaxed some other structures of this formula and put them higher, and DFT didn't calculate them, so one may still be lower.", "The magnetic order is undecided, since the lowest states are too close to rank with confidence. DFT often gives a metal weak moments that the real one lacks, so this one's may not be real."]}, "run_times": {"this_property": ["r²SCAN single point with independent-particle optics (3 atoms, 3,648 k-points, 27 empty bands, spin-polarised): 15 min on 4 vCPUs (AMD EPYC)."]}}